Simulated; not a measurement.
{"material": "amorphous W₅₀Ni₂₅P₂₅", "nominal_atomic_percent": {"Ni": 25.0, "P": 25.0, "W": 50.0}, "how_its_cells_were_made": "The learned potential PET-MAD-S 1.6 cooled 6 melts of about 96 atoms (starting temperature 2500 to 2700 K) at 27 to 30 K/ps, with its pressure corrected to DFT's, to 45% of their starting temperature, and then to 300 K in a few ps. VASP, in r²SCAN at one k-point, without spin, then relaxed each glass's atoms and volume at 0 K. So fast a quench leaves more disorder than a real glass has, and the composition may really crystallise or unmix.", "cells": 6, "density": {"method": "The volume that VASP's r²SCAN gave after the learned potential's quench.", "known_error": "Against 31 measured amorphous metals it was 3% high on average, and its root-mean-square error in a change was 9%.", "g_per_cm3": 13.7}, "resistivity": {"method": "Calculated by the Kubo–Greenwood formula, in r²SCAN without spin, by our plane-wave PAW DFT code, at 500 eV on a shifted 3×3×3 mesh. The formula's delta function is broadened to a half-width of 0.1 eV at 1/e of its height. The cells' conductivities are averaged over the axes and then over the cells. The structure is VASP's relaxed one, with no thermal motion, so the temperature enters only by the Fermi function. Spin–orbit coupling, localisation beyond the cell, and a real sample's impurities, voids and surfaces are left out.", "known_error": "It narrowly missed our bar on 93 measured amorphous metals with under 40% of Mn, Fe and Co. It was about 10% low on average, and the root-mean-square error of the logarithm was 26% (32% among films), against 53% for one constant. By a split made afterwards, the 71 that are based on transition metals give 21% against 28%, with 83% of clearly different pairs in the right order, where our bar is 85%. All ten that measure over 300 µΩ cm came out at 0.4 to 0.7 of that. Only one of the 93 held nitrogen, and none was a boride or phosphide of an early transition metal.", "numerical_tests": "In tests on other cells, a 4×4×4 mesh moved seven resistivities by −2 to +7%. In PBEsol, 200 atoms moved three glasses' by about 1%, and raised a better conductor's by 19%. Our own sum on VASP's matrix elements agreed within 3% in three cells, in r²SCAN and PBEsol.", "cautions": ["Some of these results are doubtful; see the notes after them."], "at_300_k_microohm_cm": 180.0, "its_standard_error_over_the_cells": 4.0, "by_cell_microohm_cm": {"1": 189.0, "2": 181.0, "3": 177.0, "4": 185.0, "5": 163.0, "6": 188.0}, "at_other_broadenings_microohm_cm": {"0.05 eV": 189.0, "0.2 eV": 176.0, "0.4 eV": 169.0}, "notes_on_the_results": {"cautions": ["In cells 1, 2, 4 and 5, the program found no broadening at which the conductivity is level at 300 K.", "Among the checked alloys that were calculated at 100 to 200 µΩ cm, one constant did as well as this method (22%), so a small difference from another such alloy may not be real."]}}, "thermal_conductivity": {"method": "The electrons' part is from the same Kubo–Greenwood sums, in r²SCAN without spin, by our plane-wave PAW DFT code. The vibrations' part is by the harmonic theory of Allen and Feldman, in r²SCAN without spin, by our plane-wave PAW DFT code. That relaxed the atoms of cells 1 and 2 again, and found the force constants by perturbation theory, at 500 eV and Γ with the levels smeared by 0.2 eV. They were interpolated to 4×4×4 wavevectors, and the theory's delta function was given a standard deviation of 0.57 meV. The structure is frozen at every temperature. Anharmonicity and the long free paths of sound waves are left out.", "known_error": "It failed our check on 17 totals from laboratories, with a root-mean-square error of the logarithm of 44%, against 42% for a guess from one resistivity for all. Without one paper's three Fe–Sn films, whose values are indirect, those are 27 and 39%. By a split made afterwards, the seven non-magnetic ones, all bulk glasses of Zr or Pd, give 9 and 15%, but are too few to judge by. The electrons' part has the resistivity's error. In five non-magnetic glasses the vibrations' part was 0.4 to 0.8 of what the measured total leaves after the Wiedemann–Franz law. Only room temperature was compared.", "total_at_300_k_w_per_m_k": 4.51, "electrons_part_at_300_k_w_per_m_k": 4.02, "their_lorenz_number_v2_per_k2": 2.41e-08, "vibrations_part_at_300_k_w_per_m_k": 0.48, "total_by_temperature_w_per_m_k": {"100 K": 1.76, "150 K": 2.48, "200 K": 3.17, "250 K": 3.84, "300 K": 4.51, "400 K": 5.84, "500 K": 7.18, "600 K": 8.54}}, "thermopower": {"method": "The same Kubo–Greenwood sums, in r²SCAN without spin, by our plane-wave PAW DFT code.", "known_error": "It isn't converged in the mesh or the broadening, and halving or doubling that flipped its sign in about a third of 270 alloys. In three papers' nine glasses, eight of them based on Ca or Ga, its sign was right, and its root-mean-square error was 4 µV/K, against 6 for guessing zero. It didn't follow their changes with composition.", "at_300_k_microvolt_per_k": 0.2, "its_standard_error_over_the_cells": 2.0, "at_other_broadenings_microvolt_per_k": {"0.05 eV": 2.0, "0.2 eV": 0.3}}, "density_of_states": {"method": "Our sums over the same levels, in r²SCAN without spin, by our plane-wave PAW DFT code, each broadened by exp(−x²/s²) with s = 0.15 eV, and counting both spins.", "known_error": "It wasn't checked against measurements. A measured Sommerfeld coefficient is larger than the bare one, by the electrons' coupling to vibrations and spins.", "at_the_fermi_level_per_ev_and_atom": 0.57, "bare_sommerfeld_coefficient_mj_per_k2_and_mole_of_atoms": 1.3, "by_depth_below_the_fermi_level_per_ev_and_atom": {"0.5 eV": 0.7, "1 eV": 0.88, "1.5 eV": 1.06, "2 eV": 1.2, "2.5 eV": 1.23, "3 eV": 1.25, "3.5 eV": 1.13, "4 eV": 0.91, "4.5 eV": 0.71, "5 eV": 0.55, "5.5 eV": 0.48, "6 eV": 0.49, "6.5 eV": 0.43, "7 eV": 0.38, "7.5 eV": 0.36, "8 eV": 0.33}}, "thermodynamics": {"method": "Our harmonic sums over the modes of cells 1 and 2, in r²SCAN without spin, by our plane-wave PAW DFT code, at constant volume and with no part for electrons or spins.", "known_error": "They weren't checked against measurements. They leave out anharmonicity, expansion, the glass transition and the configurational entropy.", "heat_capacity_j_per_g_k": {"100 K": 0.124, "150 K": 0.16, "200 K": 0.18, "250 K": 0.192, "300 K": 0.199, "400 K": 0.207, "500 K": 0.211, "600 K": 0.213}, "vibrational_entropy_at_300_k_j_per_k_and_mole_of_atoms": 31.6, "zero_point_energy_mev_per_atom": 37.0}, "run_times": ["r²SCAN ground state and Kubo–Greenwood sums in our DFT code, 6 runs (96 atoms): 175 to 200 s each on 16 vCPUs (AMD EPYC).", "r²SCAN relaxation, perturbation theory and Allen–Feldman sums in our DFT code, 2 runs (96 atoms): 578 to 625 s each on 16 vCPUs (AMD EPYC)."]}